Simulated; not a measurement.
{"formula": "ZnSnSb2", "space_group": "I-42d", "property": "point defect", "of": {"defect": "Zn on Sn's site"}, "method": {"name": "r²SCAN+rVV10 supercell at one k-point, searched from several starting structures in PBEsol, corrected for its size, and set against HSE06's band edges", "program": "VASP 6.6.1, with our DFT code for the band edges and the permittivity, and pydefect 0.10.1 for the correction", "known_error": "This sort of defect wasn't checked systematically, but donors' levels deeper than 0.1 eV were 0.4 eV from measured ones on average, and anion vacancies' 0.6 eV; formation energies were 0.5 eV off for Schottky and Frenkel pairs, nearly all in halides, and a like calculation of neutral oxygen vacancies was 0.8 eV off."}, "notes": ["Only the nearest neighbours are listed, so longer bonds may be left out.", "The remaining notes are on the crystal's structure and ground state.", "With spin–orbit coupling a gap in r²SCAN+rVV10 is usually too narrow, so it needn't be nearer the real one than the gap without."], "caution": "Some of these results are doubtful; see the notes after them.", "structure": {"cell": {"a": 6.277, "c": 12.607}, "sites": [["Zn", "4a", 0, 0, 0], ["Sn", "4b", 0, 0, 0.5], ["Sb", "8d", 0.2234, 0.25, 0.125]], "relaxed_in": "r²SCAN+rVV10", "starting_structure": "a calculated one from the Materials Project"}, "values": {"host_band_gap_eV": 0.57, "stable_charges": [0, -1, -2], "further_charges_may_be_stable": true, "transition_levels": [{"charges": "0/-1", "above_valence_band_eV": 0.02, "below_conduction_band_eV": 0.56, "kind": "shallow acceptor"}, {"charges": "-1/-2", "above_valence_band_eV": 0.07, "below_conduction_band_eV": 0.51, "kind": "shallow acceptor"}], "formation_energy_with_fermi_level_at_valence_band_top_eV": {"0": 0.67, "-1": 0.69, "-2": 0.76}, "formation_energy_with_fermi_level_in_mid_gap_eV": 0.18, "growth_for_these_energies": {"favours_the_defect": "most", "chemical_potentials_from_elements_at_0_K_eV": {"Zn": 0.0, "Sn": -0.11}, "in_equilibrium_with": ["solid ZnSb from the Materials Project"]}, "opposite_growth": {"chemical_potentials_from_elements_at_0_K_eV": {"Zn": -0.3, "Sn": 0.0}, "in_equilibrium_with": ["solid SnSb from the Materials Project"], "adds_to_formation_energy_eV": 0.41}}, "ground_state": {"method": "r²SCAN+rVV10", "program": "our DFT code", "energy_above_hull_meV_per_atom": 0, "magnetic_order": "none"}, "notes_on_the_results": {"notes": ["Charges from 0 to −2 were calculated, in a supercell of 48 atoms whose images lie 11.8 Å apart. There, at one mean-value k-point, away from Γ, VASP relaxed six defect structures with PBEsol, and then, with r²SCAN+rVV10, the best at each charge that the defect held. A relaxation stops, often at its first step in the second functional, once it is predicted to gain under 4 meV more in the first or 8 meV in the second, and that gain is counted. One that runs out of steps may have up to 50 meV left. The size correction (after Kumagai and Oba) uses a static permittivity of 15.2 to 15.4 by axis, from our DFT code's perturbation theory with r²SCAN. That functional gives this crystal a direct gap of only 0.26 eV, so the permittivity is a rough one, from a coarse k-mesh that avoids the points of high symmetry.", "Aligned by the mean electrostatic potential, HSE06's valence-band top lies 0.15 eV below r²SCAN+rVV10's, and its conduction-band bottom 0.19 eV above r²SCAN+rVV10's, whose gap is 0.24 eV with the supercell's settings. Spin–orbit coupling is left out, and may narrow that gap by up to a few tenths of an eV. Unless it is said below, a deep level stays put while those edges move, so its depth changes by that edge's shift.", "The level (0/−1) is shallow: no deeper state of its hole was found by a search that began in PBEsol, and a hydrogen-like model with a calculated band mass of 0.28 free-electron masses binds it by roughly 0.016 eV. The level (−1/−2) is shallow: no deeper state of its hole was found by a search that began in PBEsol, and a hydrogen-like model with a calculated band mass of 0.28 free-electron masses binds it by roughly 0.065 eV.", "At a charge of −2, it has 4 Sb at 2.62 Å, where Sn had 4 Sb at 2.82 Å.", "No run was made at a positive charge, since the search stops where PBEsol shows no level of the defect's own for more holes, so such a state isn't ruled out.", "With the Fermi level less than 0.20 eV below the conduction-band bottom its energy is below zero, so it would form until it had pushed the Fermi level back.", "The remaining notes are on the crystal's structure and ground state.", "In r²SCAN+rVV10, a gap as narrow as this crystal's is often half the real one, or less."]}, "run_times": {"this_property": ["Our DFT code, r²SCAN single point, 2 runs (8 atoms): 7 s (36 k-points) and 10 s (147 k-points) on 4 vCPUs (AMD EPYC).", "Our DFT code, r²SCAN single point with band energies, 5 runs (8 atoms): from 10 s (75 k-points, bands at 4 k-points) to 23 s (5×5×5 k-mesh, bands at 61 k-points) on 4 vCPUs (AMD EPYC), summing to 68 s.", "Our DFT code, HSE06 single point with band energies, 2 runs (8 atoms, 75 k-points, bands at 3 k-points): 73 s to 1.9 min each on 16 vCPUs (AMD EPYC).", "Our DFT code, r²SCAN DFPT permittivity and Born charges with their ground state (8 atoms, 32 k-points): 4.1 min on 4 vCPUs (AMD EPYC).", "Our DFT code, r²SCAN DFPT Γ-point phonons with their ground state (8 atoms, 32 k-points): 21 min on 4 vCPUs (AMD EPYC).", "pydefect, finite-size charge corrections, 5 runs: 2 s each on 4 vCPUs (Intel Xeon), summing to 10 s.", "Its runs, timed or not, include those on the perfect crystal, and any on an element, but not those behind its hull of competing phases."]}}